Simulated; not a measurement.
{"formula": "La2Ga3", "space_group": "Cmcm", "property": "Bader charges", "method": {"name": "r²SCAN, with Bader's analysis of the density", "program": "our DFT code", "known_error": "In our tests on over 100 crystals, our DFT code's and VASP's mean charges of an element differed by 0.01 e in the median, and by about 0.3 e at most, in perchlorates, where our DFT code's match a calculation with all the electrons."}, "notes": ["Sites are numbered by element in the order of the structure's list, and are given only where an element's atoms differ by 0.05 e or more.", "A Bader charge is not an oxidation state: in a salt it's usually smaller, and in an alloy it also counts how the atoms share the space.", "Our own script averages the atoms' charges, and gives any maximum of the density on a bond between two like atoms of a non-metal or metalloid to those atoms.", "Electrons between the atoms, as in an electride, count as an atom's unless the density has a maximum there."], "structure": {"cell": {"a": 4.522, "b": 26.592, "c": 4.265}, "sites": [["La", "4c", 0, 0.0718, 0.25], ["La", "4c", 0, 0.7983, 0.25], ["Ga", "4c", 0, 0.3833, 0.25], ["Ga", "4c", 0, 0.4767, 0.25], ["Ga", "4c", 0, 0.6699, 0.25]], "relaxed_in": "r²SCAN", "starting_structure": "a calculated one from the Alexandria database"}, "values": {"mean_charges_e": {"La": 1.37, "Ga": -0.91}, "charges_of_unlike_sites_e": {"La1": 1.46, "La2": 1.27, "Ga1": -0.84, "Ga2": -0.71, "Ga3": -1.18}, "mean_basin_volumes_Å3": {"La": 25.7, "Ga": 25.6}}, "ground_state": {"method": "r²SCAN", "program": "our DFT code", "energy_above_hull_meV_per_atom": 0, "magnetic_order": "none"}, "run_times": {"this_property": ["Our DFT code, r²SCAN single point with Bader charges (10 atoms, 336 k-points): 50 s on 4 vCPUs (AMD EPYC)."]}}